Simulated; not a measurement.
{"formula": "CsNaN4", "space_group": "I4_1/amd", "property": "Bader charges", "method": {"name": "r²SCAN, with Bader's analysis of the density", "program": "our DFT code", "known_error": "In our tests on over 100 crystals, our DFT code's and VASP's mean charges of an element differed by 0.01 e in the median, and by about 0.3 e at most, in perchlorates, where our DFT code's match a calculation with all the electrons."}, "notes": ["A Bader charge is not an oxidation state: in a salt it's usually smaller, and in an alloy it also counts how the atoms share the space.", "Our own script averages the atoms' charges, and gives any maximum of the density on a bond between two like atoms of a non-metal or metalloid to those atoms.", "Electrons between the atoms, as in an electride, count as an atom's unless the density has a maximum there.", "The remaining notes are on the crystal's structure and ground state.", "r²SCAN can give a metal moments that are too large, or that the real one lacks, and can choose the wrong order."], "structure": {"origin_choice": 2, "cell": {"a": 6.166, "c": 12.078}, "sites": [["Cs", "4a", 0, 0.75, 0.125], ["Na", "4b", 0, 0.25, 0.375], ["N", "16h", 0, 0.1552, 0.6075]], "relaxed_in": "r²SCAN", "starting_structure": "a calculated one from the Alexandria database"}, "values": {"mean_charges_e": {"Cs": 0.77, "Na": 0.91, "N": -0.42}, "mean_basin_volumes_Å3": {"Cs": 34.7, "Na": 9.2, "N": 17.7}}, "ground_state": {"method": "r²SCAN", "program": "our DFT code", "energy_above_hull_meV_per_atom": 42, "magnetic_order": "ferromagnetic", "kind_of_order_is_decided_in_this_method": false}, "run_times": {"this_property": ["Our DFT code, r²SCAN single point with Bader charges (12 atoms, 392 k-points, spin-polarised): 14 s on 16 vCPUs (Intel Xeon)."]}}